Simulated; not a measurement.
{"formula": "Y2ScInS6", "space_group": "R3", "property": "point defect", "of": {"defect": "Sm on Y's site", "site": ["Y", "3a", 0, 0, 0.4954]}, "method": {"name": "HSE06 supercell at one k-point, with the atoms held where r²SCAN left them after a search in PBEsol, and corrected for its size, with the 4f electrons of Sm held in the core, as many as Sm³⁺ has", "program": "VASP 6.6.1, with our DFT code for the band gap and the permittivities, and pydefect 0.10.1 for the correction", "known_error": "This sort of defect wasn't checked systematically, but donors' levels deeper than 0.1 eV were 0.3 eV from measured ones on average, and anion vacancies' 0.5 eV; any level at which the 4f shell of Sm gains or loses an electron is missing, and so is any charge that needs one."}, "notes": ["The 4f electrons of Sm are held in the core, so any band edge, level or trapping that they would bring is left out.", "An electron that might trap itself beside it wasn't sought. This Sm has no valence electron left to give once the defect's charge is 0, so at +2 the further holes are on the host's atoms. Only the nearest neighbours are listed, so longer bonds may be left out.", "The remaining notes are on the crystal's structure and ground state.", "The gap in r²SCAN is typically 20 to 30% too narrow, by our tests."], "caution": "Some of these results are doubtful; see the notes after them.", "structure": {"cell": {"a": 6.731, "c": 17.961}, "sites": [["Y", "3a", 0, 0, 0], ["Y", "3a", 0, 0, 0.4954], ["Sc", "3a", 0, 0, 0.6978], ["In", "3a", 0, 0, 0.2024], ["S", "9b", 0.0415, 0.348, 0.7683], ["S", "9b", 0.0427, 0.684, 0.2684]], "relaxed_in": "r²SCAN", "starting_structure": "a calculated one from the Alexandria database"}, "values": {"host_band_gap_eV": 2.65, "stable_charges": [2, 0], "transition_levels": [{"charges": "+2/0", "above_valence_band_eV": 0.42, "below_conduction_band_eV": 2.23}]}, "ground_state": {"method": "r²SCAN", "program": "our DFT code", "energy_above_hull_meV_per_atom": 52, "magnetic_order": "none"}, "notes_on_the_results": {"notes": ["Charges from +2 to −2 were calculated, in a supercell of 50 atoms whose images lie 9.8 Å apart. There, at one mean-value k-point, away from Γ, VASP relaxed 18 defect structures with PBEsol, and then, with r²SCAN, the best at each charge that the defect held. A relaxation stops, often at its first step in the second functional, once it is predicted to gain under 4 meV more in the first or 8 meV in the second, and that gain is counted. One that runs out of steps may have up to 50 meV left. The size correction (after Kumagai and Oba) uses a static permittivity of 18 to 20 by axis. Of two sites it is on the one that is lowest at a charge of 0, by 0.01 eV in PBEsol. Its other charges were started only there, and on another site its levels may differ.", "VASP then ran HSE06 on four of the defect's structures and on the perfect cell, with the atoms held. Those are the states that were stable in r²SCAN or might become so, and the hybrid hasn't tested any other charge. The valence-band top is the perfect cell's highest level, moved by r²SCAN's step from its k-point to the true top, and the gap of 2.6 eV is HSE06's by our DFT code.", "As the Fermi level rises through the gap, the defect's charge goes from +2 to 0. (+2/0) lies 0.42 eV above the valence-band top and 2.23 eV below the conduction-band bottom. It takes more than one electron at once (negative U), and there the charge +1 lies 0.41 eV higher. No negative state was found to be stable in the gap (though the crossing (0/−2) lies only 0.17 eV inside the conduction band).", "Counting from the valence-band top, the study from r²SCAN's energies, in the same gap, has (+2/0) at 0.31 eV.", "At a charge of 0, it has 6 S at 2.73 to 2.85 Å, where Y had 6 S at 2.70 to 2.78 Å. At a charge of +2, it has 6 S at 2.64 to 2.95 Å, where Y had 6 S at 2.70 to 2.78 Å, and lies 0.4 Å off the site, and one S atom has moved 1.1 Å off its site, and two S have formed a bond of 2.09 Å.", "In the study in r²SCAN, but for the move of the valence-band top to HSE06's, the last hole at a charge of +2 is bound hardly more deeply, if at all, than one that traps itself in the perfect crystal, which gains 0.15 eV with its self-interaction avoided. So it may belong or pass to the host, and that charge may not be stable. HSE06 often makes so wide a gap too narrow, by a few tenths of an eV or, in the widest, by over 2 eV, so levels may lie further from one edge or both than is given, and one just inside the true gap may be missed."]}, "run_times": {"this_property": ["Our DFT code, r²SCAN single point (10 atoms, 50 k-points): 8 s on 4 vCPUs (Intel Xeon).", "Our DFT code, HSE06 single point with band energies (10 atoms, 50 k-points, bands at 2 k-points): 43 s on 16 vCPUs (AMD EPYC).", "Our DFT code, r²SCAN single point with band energies (10 atoms, 98 k-points, bands at 4 k-points): 13 s on 4 vCPUs (Intel Xeon).", "Our DFT code, r²SCAN DFPT Γ-point phonons, permittivity and Born charges with their ground state (10 atoms, 4×4×4 k-mesh, further k-points of its own for the field's response): 39 s on 16 vCPUs (Intel Xeon).", "pydefect, finite-size charge corrections, 21 runs: 2 to 5 s each on 4 vCPUs, summing to 52 s.", "Its runs, timed or not, include those on the perfect crystal, and the semilocal search for the defect's structures."]}}